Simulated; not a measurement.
{"material": "amorphous Sr₀.₇Ta₀.₃O₁.₄₅ on 4H-SiC", "family": "amorphous insulators on GaN and silicon carbide", "design": {"channel": "4H-SiC", "host": "Sr", "guest": "Ta", "share": 0.3, "nitrogen": 0}, "what": "one periodic stack of amorphous Sr₀.₇Ta₀.₃O₁.₄₅ and 4H-SiC(0001), with two interfaces", "formula": "Sr28Ta12C120H24O70Si120", "method": "Quenched from the melt with the learned potential PET-MAD, and partly relaxed in r²SCAN with the channel's inner planes held. The barriers use this stack's line-up, HSE06 edges for the channel, and dielectric-dependent PBE0 edges for the vibrating glass. The channel is two mirrored halves, whose backs are capped with hydrogen and face each other across a gap.", "check_against_measurements": {"summary": "Barriers for holes were compared with 18 photoemission values from three groups, mostly of simple oxides on GaN. A change of insulator within one group's values was 0.63 eV off, against 1.03 eV for predicting no change, but among the metal oxides alone it was hardly better than predicting no change. Barriers for electrons failed the same check (1.6 eV off, no better than no change), and oxynitrides, the interface's own dipole and the other properties are unchecked.", "properties": {"barrier for holes": {"bar": "missed, with an error in a change of 0.63 eV, where 0.5 was allowed and predicting no change gives 1.03", "least_change_taken_as_resolved": "0.65 eV"}}, "failed": {"barrier for electrons": "an error in a change of 1.63 eV, against a bar of 0.50 and 1.60 for predicting no change"}}, "known_limit": "Against 12 measured cases on GaN and SiC, ten of this method's conduction edges were within about 0.8 eV, as often high as low. MgO's was about 3 eV too low, and that of an oxide of Al and Ti 1.5 eV too high. So a change in the barrier for electrons between insulators was no better than predicting none.", "caveats": ["By our own rule, a cell is partly crystallised if its cations' strongest Bragg peak is over half a perfect crystal's. Glassy ones have 0.15 to 0.4 of it, and some lie between.", "The hybrid's gaps of these glasses can miss those of real films by about 2 eV either way. Silica's is 9.9 eV against a measured 8.9 (Afanas'ev and Stesmans, 2000), and MgO's barriers on GaN are 2.3 eV for holes and 0.1 for electrons, against a measured 1.2 and 2.8 (Supardan and colleagues, 2019)."], "quench_ps": 13.8, "partly_crystallised": false, "strongest_bragg_peak_of_the_cations": 0.234, "barriers_ev": {"electrons": -0.031, "holes": 2.391}, "r2scan_gap_at_one_k_point_ev": 0.737, "largest_force_left_ev_angstrom": 0.119, "structure_from_learned_potential": {"lattice_angstrom": [[9.228, 5.328, 0.0], [-9.228, 5.328, 0.0], [0.0, 0.0, 49.023]], "sites_fractional": [["Si", 0.0004, 0.5054, 0.5615], ["Si", 0.1643, 0.8343, 0.5594], ["Si", 0.9894, 0.9907, 0.5599], ["Si", 0.1715, 0.34, 0.5607], ["Si", 0.335, 0.6695, 0.5605], ["Si", 0.3292, 0.1653, 0.5597], ["Si", 0.5037, 0.5093, 0.5619], ["Si", 0.6638, 0.8525, 0.5579], ["Si", 0.4883, 0.994, 0.5558], ["Si", 0.6652, 0.3228, 0.5603], ["Si", 0.8328, 0.6642, 0.5598], ["Si", 0.8422, 0.1738, 0.5575], ["C", 0.1657, 0.6683, 0.5473], ["C", 0.327, 0.0007, 0.5451], ["C", 0.1617, 0.1651, 0.5479], ["C", 0.3368, 0.5031, 0.5469], ["C", 0.494, 0.8329, 0.5443], ["C", 0.5008, 0.3354, 0.5484], ["C", 0.6694, 0.6776, 0.5483], ["C", 0.8352, 0.0059, 0.5449], ["C", 0.6653, 0.1604, 0.5458], ["C", 0.83, 0.4957, 0.5473], ["C", 0.9975, 0.8297, 0.5463], ["C", 0.0051, 0.3421, 0.5469], ["Si", 0.1661, 0.6664, 0.5084], ["Si", 0.3316, 0.9999, 0.5071], ["Si", 0.1657, 0.1665, 0.5086], ["Si", 0.3341, 0.5004, 0.5084], ["Si", 0.4987, 0.8325, 0.5068], ["Si", 0.5001, 0.3341, 0.5088], ["Si", 0.667, 0.6687, 0.5086], ["Si", 0.8339, 0.001, 0.5071], ["Si", 0.6666, 0.1657, 0.5074], ["Si", 0.8329, 0.4991, 0.5083], ["Si", 0.9996, 0.8325, 0.5079], ["Si", 0.0015, 0.3358, 0.5081], ["C", 0.1667, 0.5, 0.4949], ["C", 0.3333, 0.8333, 0.4949], ["C", 0.1667, 1.0, 0.4949], ["C", 0.3333, 0.3333, 0.4949], ["C", 0.5, 0.6667, 0.4949], ["C", 0.5, 0.1667, 0.4949], ["C", 0.6667, 0.5, 0.4949], ["C", 0.8333, 0.8333, 0.4949], ["C", 0.6667, 1.0, 0.4949], ["C", 0.8333, 0.3333, 0.4949], ["C", 0.0, 0.6667, 0.4949], ["C", 0.0, 0.1667, 0.4949], ["Si", 0.1667, 0.5, 0.4563], ["Si", 0.3333, 0.8333, 0.4563], ["Si", 0.1667, 1.0, 0.4563], ["Si", 0.3333, 0.3333, 0.4563], ["Si", 0.5, 0.6667, 0.4563], ["Si", 0.5, 0.1667, 0.4563], ["Si", 0.6667, 0.5, 0.4563], ["Si", 0.8333, 0.8333, 0.4563], ["Si", 0.6667, 1.0, 0.4563], ["Si", 0.8333, 0.3333, 0.4563], ["Si", 0.0, 0.6667, 0.4563], ["Si", 0.0, 0.1667, 0.4563], ["C", 0.1667, 0.6667, 0.4434], ["C", 0.3333, 0.0, 0.4434], ["C", 0.1667, 0.1667, 0.4434], ["C", 0.3333, 0.5, 0.4434], ["C", 0.5, 0.8333, 0.4434], ["C", 0.5, 0.3333, 0.4434], ["C", 0.6667, 0.6667, 0.4434], ["C", 0.8333, 0.0, 0.4434], ["C", 0.6667, 0.1667, 0.4434], ["C", 0.8333, 0.5, 0.4434], ["C", 0.0, 0.8333, 0.4434], ["C", 0.0, 0.3333, 0.4434], ["Si", 0.1667, 0.6667, 0.4049], ["Si", 0.3333, 0.0, 0.4049], ["Si", 0.1667, 0.1667, 0.4049], ["Si", 0.3333, 0.5, 0.4049], ["Si", 0.5, 0.8333, 0.4049], ["Si", 0.5, 0.3333, 0.4049], ["Si", 0.6667, 0.6667, 0.4049], ["Si", 0.8333, 0.0, 0.4049], ["Si", 0.6667, 0.1667, 0.4049], ["Si", 0.8333, 0.5, 0.4049], ["Si", 0.0, 0.8333, 0.4049], ["Si", 0.0, 0.3333, 0.4049], ["C", 1.0, 0.5, 0.3922], ["C", 0.1667, 0.8333, 0.3922], ["C", 0.0, 0.0, 0.3922], ["C", 0.1667, 0.3333, 0.3922], ["C", 0.3333, 0.6667, 0.3922], ["C", 0.3333, 0.1667, 0.3922], ["C", 0.5, 0.5, 0.3922], ["C", 0.6667, 0.8333, 0.3922], ["C", 0.5, 1.0, 0.3922], ["C", 0.6667, 0.3333, 0.3922], ["C", 0.8333, 0.6667, 0.3922], ["C", 0.8333, 0.1667, 0.3922], ["Si", 1.0, 0.5, 0.3536], ["Si", 0.1667, 0.8333, 0.3536], ["Si", 0.0, 0.0, 0.3536], ["Si", 0.1667, 0.3333, 0.3536], ["Si", 0.3333, 0.6667, 0.3536], ["Si", 0.3333, 0.1667, 0.3536], ["Si", 0.5, 0.5, 0.3536], ["Si", 0.6667, 0.8333, 0.3536], ["Si", 0.5, 1.0, 0.3536], ["Si", 0.6667, 0.3333, 0.3536], ["Si", 0.8333, 0.6667, 0.3536], ["Si", 0.8333, 0.1667, 0.3536], ["C", 0.1667, 0.6667, 0.3407], ["C", 0.3333, 0.0, 0.3407], ["C", 0.1667, 0.1667, 0.3407], ["C", 0.3333, 0.5, 0.3407], ["C", 0.5, 0.8333, 0.3407], ["C", 0.5, 0.3333, 0.3407], ["C", 0.6667, 0.6667, 0.3407], ["C", 0.8333, 0.0, 0.3407], ["C", 0.6667, 0.1667, 0.3407], ["C", 0.8333, 0.5, 0.3407], ["C", 0.0, 0.8333, 0.3407], ["C", 0.0, 0.3333, 0.3407], ["H", 0.1667, 0.6667, 0.3189], ["H", 0.3333, 0.0, 0.3189], ["H", 0.1667, 0.1667, 0.3189], ["H", 0.3333, 0.5, 0.3189], ["H", 0.5, 0.8333, 0.3189], ["H", 0.5, 0.3333, 0.3189], ["H", 0.6667, 0.6667, 0.3189], ["H", 0.8333, 0.0, 0.3189], ["H", 0.6667, 0.1667, 0.3189], ["H", 0.8333, 0.5, 0.3189], ["H", 0.0, 0.8333, 0.3189], ["H", 0.0, 0.3333, 0.3189], ["Si", 0.001, 0.5061, 0.9986], ["Si", 0.1754, 0.8367, 0.9998], ["Si", 0.9989, 0.9991, 0.0006], ["Si", 0.1705, 0.3321, 0.9998], ["Si", 0.3281, 0.6612, 0.9988], ["Si", 0.3317, 0.1659, 0.0002], ["Si", 0.5032, 0.5061, 0.999], ["Si", 0.6657, 0.8347, 0.9987], ["Si", 0.5034, 0.0078, 0.9989], ["Si", 0.6695, 0.3354, 0.0082], ["Si", 0.8276, 0.6678, 1.0], ["Si", 0.8405, 0.1741, 0.9974], ["C", 0.1665, 0.6672, 0.0132], ["C", 0.3378, 0.0054, 0.0133], ["C", 0.1664, 0.1647, 0.0134], ["C", 0.3354, 0.4988, 0.0127], ["C", 0.4984, 0.8354, 0.0112], ["C", 0.5004, 0.3352, 0.012], ["C", 0.6654, 0.6698, 0.0134], ["C", 0.8334, 0.0029, 0.0117], ["C", 0.6724, 0.1695, 0.0131], ["C", 0.8341, 0.5042, 0.0133], ["C", 0.0005, 0.8323, 0.0119], ["C", 0.0043, 0.3385, 0.0117], ["Si", 0.167, 0.6665, 0.0511], ["Si", 0.3338, 0.0004, 0.0513], ["Si", 0.1661, 0.1658, 0.0515], ["Si", 0.3337, 0.5003, 0.051], ["Si", 0.4991, 0.8333, 0.0504], ["Si", 0.4991, 0.3336, 0.0519], ["Si", 0.6661, 0.6679, 0.0514], ["Si", 0.8333, 0.0006, 0.0507], ["Si", 0.6679, 0.1661, 0.052], ["Si", 0.8347, 0.5017, 0.0522], ["Si", 0.0001, 0.8332, 0.0509], ["Si", 0.0013, 0.3345, 0.0505], ["C", 0.1667, 0.5, 0.0641], ["C", 0.3333, 0.8333, 0.0641], ["C", 0.1667, 1.0, 0.0641], ["C", 0.3333, 0.3333, 0.0641], ["C", 0.5, 0.6667, 0.0641], ["C", 0.5, 0.1667, 0.0641], ["C", 0.6667, 0.5, 0.0641], ["C", 0.8333, 0.8333, 0.0641], ["C", 0.6667, 1.0, 0.0641], ["C", 0.8333, 0.3333, 0.0641], ["C", 0.0, 0.6667, 0.0641], ["C", 0.0, 0.1667, 0.0641], ["Si", 0.1667, 0.5, 0.1027], ["Si", 0.3333, 0.8333, 0.1027], ["Si", 0.1667, 1.0, 0.1027], ["Si", 0.3333, 0.3333, 0.1027], ["Si", 0.5, 0.6667, 0.1027], ["Si", 0.5, 0.1667, 0.1027], ["Si", 0.6667, 0.5, 0.1027], ["Si", 0.8333, 0.8333, 0.1027], ["Si", 0.6667, 1.0, 0.1027], ["Si", 0.8333, 0.3333, 0.1027], ["Si", 0.0, 0.6667, 0.1027], ["Si", 0.0, 0.1667, 0.1027], ["C", 0.1667, 0.6667, 0.1156], ["C", 0.3333, 0.0, 0.1156], ["C", 0.1667, 0.1667, 0.1156], ["C", 0.3333, 0.5, 0.1156], ["C", 0.5, 0.8333, 0.1156], ["C", 0.5, 0.3333, 0.1156], ["C", 0.6667, 0.6667, 0.1156], ["C", 0.8333, 0.0, 0.1156], ["C", 0.6667, 0.1667, 0.1156], ["C", 0.8333, 0.5, 0.1156], ["C", 0.0, 0.8333, 0.1156], ["C", 0.0, 0.3333, 0.1156], ["Si", 0.1667, 0.6667, 0.1541], ["Si", 0.3333, 0.0, 0.1541], ["Si", 0.1667, 0.1667, 0.1541], ["Si", 0.3333, 0.5, 0.1541], ["Si", 0.5, 0.8333, 0.1541], ["Si", 0.5, 0.3333, 0.1541], ["Si", 0.6667, 0.6667, 0.1541], ["Si", 0.8333, 0.0, 0.1541], ["Si", 0.6667, 0.1667, 0.1541], ["Si", 0.8333, 0.5, 0.1541], ["Si", 0.0, 0.8333, 0.1541], ["Si", 0.0, 0.3333, 0.1541], ["C", 1.0, 0.5, 0.1668], ["C", 0.1667, 0.8333, 0.1668], ["C", 0.0, 0.0, 0.1668], ["C", 0.1667, 0.3333, 0.1668], ["C", 0.3333, 0.6667, 0.1668], ["C", 0.3333, 0.1667, 0.1668], ["C", 0.5, 0.5, 0.1668], ["C", 0.6667, 0.8333, 0.1668], ["C", 0.5, 1.0, 0.1668], ["C", 0.6667, 0.3333, 0.1668], ["C", 0.8333, 0.6667, 0.1668], ["C", 0.8333, 0.1667, 0.1668], ["Si", 1.0, 0.5, 0.2054], ["Si", 0.1667, 0.8333, 0.2054], ["Si", 0.0, 0.0, 0.2054], ["Si", 0.1667, 0.3333, 0.2054], ["Si", 0.3333, 0.6667, 0.2054], ["Si", 0.3333, 0.1667, 0.2054], ["Si", 0.5, 0.5, 0.2054], ["Si", 0.6667, 0.8333, 0.2054], ["Si", 0.5, 1.0, 0.2054], ["Si", 0.6667, 0.3333, 0.2054], ["Si", 0.8333, 0.6667, 0.2054], ["Si", 0.8333, 0.1667, 0.2054], ["C", 0.1667, 0.6667, 0.2183], ["C", 0.3333, 0.0, 0.2183], ["C", 0.1667, 0.1667, 0.2183], ["C", 0.3333, 0.5, 0.2183], ["C", 0.5, 0.8333, 0.2183], ["C", 0.5, 0.3333, 0.2183], ["C", 0.6667, 0.6667, 0.2183], ["C", 0.8333, 0.0, 0.2183], ["C", 0.6667, 0.1667, 0.2183], ["C", 0.8333, 0.5, 0.2183], ["C", 0.0, 0.8333, 0.2183], ["C", 0.0, 0.3333, 0.2183], ["H", 0.1667, 0.6667, 0.2401], ["H", 0.3333, 0.0, 0.2401], ["H", 0.1667, 0.1667, 0.2401], ["H", 0.3333, 0.5, 0.2401], ["H", 0.5, 0.8333, 0.2401], ["H", 0.5, 0.3333, 0.2401], ["H", 0.6667, 0.6667, 0.2401], ["H", 0.8333, 0.0, 0.2401], ["H", 0.6667, 0.1667, 0.2401], ["H", 0.8333, 0.5, 0.2401], ["H", 0.0, 0.8333, 0.2401], ["H", 0.0, 0.3333, 0.2401], ["Ta", 0.6583, 0.6622, 0.9382], ["Ta", 0.7826, 0.9712, 0.8423], ["O", 0.6629, 0.281, 0.5928], ["O", 0.7491, 0.4014, 0.7335], ["Sr", 0.5633, 0.2595, 0.9414], ["O", 0.5218, 0.5267, 0.5949], ["O", 0.5234, 0.504, 0.674], ["O", 0.7841, 0.565, 0.7764], ["Sr", 0.0139, 0.7341, 0.9384], ["Sr", 0.2102, 0.541, 0.6268], ["Sr", 0.4967, 0.5765, 0.8769], ["O", 0.273, 0.8234, 0.8553], ["Ta", 0.4934, 0.6344, 0.6945], ["Sr", 0.3238, 0.9438, 0.7645], ["Sr", 0.0984, 0.8429, 0.6784], ["O", 0.0054, 0.0029, 0.9661], ["O", 0.7467, 0.4423, 0.6395], ["O", 0.8826, 0.076, 0.74], ["Ta", 0.0896, 0.1499, 0.7399], ["O", 0.9703, 0.6634, 0.8655], ["O", 0.5168, 0.1045, 0.6335], ["O", 0.6668, 0.8256, 0.9654], ["O", 0.741, 0.2039, 0.6951], ["O", 0.6485, 0.7551, 0.842], ["Sr", 0.0674, 0.4463, 0.6947], ["O", 0.191, 0.7013, 0.9101], ["O", 0.0218, 0.4761, 0.7543], ["O", 0.5398, 0.7137, 0.9177], ["O", 0.182, 0.0175, 0.9189], ["O", 0.3091, 0.637, 0.9666], ["O", 0.9836, 0.5172, 0.9663], ["O", 0.2078, 0.3364, 0.7231], ["Sr", 0.1164, 0.1009, 0.8059], ["O", 0.8505, 0.1838, 0.5917], ["O", 0.5023, 0.6109, 0.7322], ["O", 0.2815, 0.8423, 0.6453], ["O", 0.2382, 0.0718, 0.6438], ["O", 0.5194, 0.5117, 0.966], ["O", 0.9965, 0.4425, 0.8877], ["Sr", 0.268, 0.5146, 0.7625], ["Ta", 0.4424, 0.3452, 0.8248], ["Sr", 0.0659, 0.2884, 0.8665], ["Sr", 0.8717, 0.0701, 0.6848], ["O", 0.6276, 0.1336, 0.7598], ["O", 0.0284, 0.5734, 0.6543], ["O", 0.6387, 0.8255, 0.6901], ["Ta", 0.1419, 0.6453, 0.8741], ["O", 0.4865, 0.2581, 0.7135], ["O", 0.4675, 0.987, 0.5897], ["Ta", 0.6616, 0.083, 0.6081], ["Ta", 0.1566, 0.1354, 0.9433], ["O", 0.0783, 0.0484, 0.705], ["O", 0.081, 0.2089, 0.917], ["Sr", 0.5529, 0.43, 0.7539], ["O", 0.2007, 0.8492, 0.9677], ["O", 0.8462, 0.027, 0.8777], ["O", 0.9149, 0.1521, 0.8243], ["Sr", 0.0007, 0.9019, 0.8814], ["Ta", 0.6156, 0.1923, 0.7234], ["Sr", 0.7512, 0.493, 0.6868], ["Sr", 0.4205, 0.7493, 0.824], ["O", 0.616, 0.9906, 0.8358], ["O", 0.6327, 0.5047, 0.9152], ["O", 0.181, 0.0685, 0.7599], ["O", 0.3257, 0.6299, 0.6841], ["O", 0.936, 0.9162, 0.8341], ["O", 0.5999, 0.1823, 0.8995], ["Sr", 0.7904, 0.0213, 0.928], ["O", 0.6566, 0.9068, 0.5898], ["O", 0.8376, 0.6494, 0.5932], ["O", 0.4073, 0.7723, 0.7766], ["O", 0.3246, 0.1494, 0.5932], ["O", 0.3991, 0.1626, 0.8134], ["Sr", 0.6073, 0.8875, 0.746], ["O", 0.0007, 0.5204, 0.5957], ["O", 0.3487, 0.6846, 0.5926], ["O", 0.9652, 0.6626, 0.715], ["Sr", 0.4029, 0.8349, 0.938], ["O", 0.4698, 0.9843, 0.7184], ["Sr", 0.8217, 0.6679, 0.8215], ["O", 0.9037, 0.7392, 0.646], ["Sr", 0.0653, 0.1518, 0.621], ["O", 0.1751, 0.3105, 0.9669], ["O", 0.8427, 0.1832, 0.9649], ["O", 0.1011, 0.2587, 0.774], ["Sr", 0.4699, 0.0655, 0.859], ["O", 0.8338, 0.8025, 0.9204], ["Sr", 0.5112, 0.3396, 0.6213], ["Ta", 0.9145, 0.5887, 0.6258], ["O", 0.7194, 0.0252, 0.6393], ["O", 0.2556, 0.56, 0.8606], ["Sr", 0.5051, 0.9482, 0.6712], ["O", 0.3295, 0.1769, 0.9663], ["O", 0.9502, 0.9575, 0.5918], ["O", 0.52, 0.0396, 0.9667], ["O", 0.0854, 0.2822, 0.6638], ["Sr", 0.2836, 0.2488, 0.6829], ["Sr", 0.1084, 0.4461, 0.9364], ["Sr", 0.8722, 0.2436, 0.7786], ["O", 0.2934, 0.3026, 0.849], ["Sr", 0.7633, 0.4242, 0.8831], ["O", 0.1706, 0.8482, 0.5933], ["Sr", 0.7241, 0.7651, 0.617], ["Ta", 0.9402, 0.597, 0.7519], ["O", 0.0767, 0.7523, 0.7718], ["Ta", 0.3116, 0.9824, 0.6195], ["O", 0.4363, 0.4566, 0.7962], ["O", 0.6147, 0.4401, 0.8452], ["O", 0.1769, 0.351, 0.5936], ["O", 0.8068, 0.658, 0.9671]]}, "structure_after_r2scan": {"lattice_angstrom": [[9.228, 5.328, 0.0], [-9.228, 5.328, 0.0], [0.0, 0.0, 49.023]], "sites_fractional": [["Si", 0.0011, 0.5049, 0.5606], ["Si", 0.1661, 0.8333, 0.5591], ["Si", 0.9896, 0.9904, 0.5594], ["Si", 0.1708, 0.337, 0.5605], ["Si", 0.3351, 0.6679, 0.5599], ["Si", 0.3294, 0.1626, 0.56], ["Si", 0.5034, 0.507, 0.562], ["Si", 0.6639, 0.8476, 0.5573], ["Si", 0.4908, 0.9938, 0.5555], ["Si", 0.667, 0.3226, 0.5604], ["Si", 0.8339, 0.6642, 0.5586], ["Si", 0.842, 0.1723, 0.557], ["C", 0.1667, 0.6676, 0.5469], ["C", 0.3289, 0.9999, 0.5452], ["C", 0.1626, 0.1637, 0.5479], ["C", 0.3364, 0.5011, 0.5469], ["C", 0.495, 0.8317, 0.5442], ["C", 0.5009, 0.3334, 0.5489], ["C", 0.6689, 0.6748, 0.548], ["C", 0.8346, 0.0039, 0.5447], ["C", 0.6662, 0.1605, 0.5456], ["C", 0.8304, 0.4949, 0.5469], ["C", 0.9995, 0.8303, 0.546], ["C", 0.0053, 0.3406, 0.5468], ["Si", 0.1663, 0.6664, 0.5082], ["Si", 0.3318, 0.9997, 0.5071], ["Si", 0.1659, 0.1662, 0.5086], ["Si", 0.334, 0.5, 0.5085], ["Si", 0.4988, 0.8323, 0.5067], ["Si", 0.5, 0.3336, 0.5089], ["Si", 0.6667, 0.6683, 0.5084], ["Si", 0.8337, 0.0007, 0.507], ["Si", 0.6667, 0.1655, 0.5072], ["Si", 0.8329, 0.4987, 0.5081], ["Si", 0.0003, 0.8328, 0.5077], ["Si", 0.0016, 0.3355, 0.508], ["C", 0.1667, 0.5, 0.4949], ["C", 0.3333, 0.8333, 0.4949], ["C", 0.1667, 1.0, 0.4949], ["C", 0.3333, 0.3333, 0.4949], ["C", 0.5, 0.6667, 0.4949], ["C", 0.5, 0.1667, 0.4949], ["C", 0.6667, 0.5, 0.4949], ["C", 0.8333, 0.8333, 0.4949], ["C", 0.6667, 1.0, 0.4949], ["C", 0.8333, 0.3333, 0.4949], ["C", 0.0, 0.6667, 0.4949], ["C", 0.0, 0.1667, 0.4949], ["Si", 0.1667, 0.5, 0.4563], ["Si", 0.3333, 0.8333, 0.4563], ["Si", 0.1667, 1.0, 0.4563], ["Si", 0.3333, 0.3333, 0.4563], ["Si", 0.5, 0.6667, 0.4563], ["Si", 0.5, 0.1667, 0.4563], ["Si", 0.6667, 0.5, 0.4563], ["Si", 0.8333, 0.8333, 0.4563], ["Si", 0.6667, 1.0, 0.4563], ["Si", 0.8333, 0.3333, 0.4563], ["Si", 0.0, 0.6667, 0.4563], ["Si", 0.0, 0.1667, 0.4563], ["C", 0.1667, 0.6667, 0.4434], ["C", 0.3333, 0.0, 0.4434], ["C", 0.1667, 0.1667, 0.4434], ["C", 0.3333, 0.5, 0.4434], ["C", 0.5, 0.8333, 0.4434], ["C", 0.5, 0.3333, 0.4434], ["C", 0.6667, 0.6667, 0.4434], ["C", 0.8333, 0.0, 0.4434], ["C", 0.6667, 0.1667, 0.4434], ["C", 0.8333, 0.5, 0.4434], ["C", 0.0, 0.8333, 0.4434], ["C", 0.0, 0.3333, 0.4434], ["Si", 0.1667, 0.6667, 0.4049], ["Si", 0.3333, 0.0, 0.4049], ["Si", 0.1667, 0.1667, 0.4049], ["Si", 0.3333, 0.5, 0.4049], ["Si", 0.5, 0.8333, 0.4049], ["Si", 0.5, 0.3333, 0.4049], ["Si", 0.6667, 0.6667, 0.4049], ["Si", 0.8333, 0.0, 0.4049], ["Si", 0.6667, 0.1667, 0.4049], ["Si", 0.8333, 0.5, 0.4049], ["Si", 0.0, 0.8333, 0.4049], ["Si", 0.0, 0.3333, 0.4049], ["C", 1.0, 0.5, 0.3922], ["C", 0.1667, 0.8333, 0.3922], ["C", 0.0, 0.0, 0.3922], ["C", 0.1667, 0.3333, 0.3922], ["C", 0.3333, 0.6667, 0.3922], ["C", 0.3333, 0.1667, 0.3922], ["C", 0.5, 0.5, 0.3922], ["C", 0.6667, 0.8333, 0.3922], ["C", 0.5, 1.0, 0.3922], ["C", 0.6667, 0.3333, 0.3922], ["C", 0.8333, 0.6667, 0.3922], ["C", 0.8333, 0.1667, 0.3922], ["Si", 1.0, 0.5, 0.3536], ["Si", 0.1667, 0.8333, 0.3536], ["Si", 0.0, 0.0, 0.3536], ["Si", 0.1667, 0.3333, 0.3536], ["Si", 0.3333, 0.6667, 0.3536], ["Si", 0.3333, 0.1667, 0.3536], ["Si", 0.5, 0.5, 0.3536], ["Si", 0.6667, 0.8333, 0.3536], ["Si", 0.5, 1.0, 0.3536], ["Si", 0.6667, 0.3333, 0.3536], ["Si", 0.8333, 0.6667, 0.3536], ["Si", 0.8333, 0.1667, 0.3536], ["C", 0.1667, 0.6667, 0.3407], ["C", 0.3333, 0.0, 0.3407], ["C", 0.1667, 0.1667, 0.3407], ["C", 0.3333, 0.5, 0.3407], ["C", 0.5, 0.8333, 0.3407], ["C", 0.5, 0.3333, 0.3407], ["C", 0.6667, 0.6667, 0.3407], ["C", 0.8333, 0.0, 0.3407], ["C", 0.6667, 0.1667, 0.3407], ["C", 0.8333, 0.5, 0.3407], ["C", 0.0, 0.8333, 0.3407], ["C", 0.0, 0.3333, 0.3407], ["H", 0.1667, 0.6667, 0.3189], ["H", 0.3333, 0.0, 0.3189], ["H", 0.1667, 0.1667, 0.3189], ["H", 0.3333, 0.5, 0.3189], ["H", 0.5, 0.8333, 0.3189], ["H", 0.5, 0.3333, 0.3189], ["H", 0.6667, 0.6667, 0.3189], ["H", 0.8333, 0.0, 0.3189], ["H", 0.6667, 0.1667, 0.3189], ["H", 0.8333, 0.5, 0.3189], ["H", 0.0, 0.8333, 0.3189], ["H", 0.0, 0.3333, 0.3189], ["Si", 0.9991, 0.5038, 0.9989], ["Si", 0.1748, 0.8348, 0.9997], ["Si", 0.9978, 0.9972, 0.0001], ["Si", 0.1691, 0.3294, 0.9998], ["Si", 0.3258, 0.658, 0.9988], ["Si", 0.3318, 0.1638, 0.0001], ["Si", 0.5009, 0.5034, 0.9993], ["Si", 0.6638, 0.8309, 0.9984], ["Si", 0.5011, 0.0019, 0.9992], ["Si", 0.6685, 0.3339, 0.009], ["Si", 0.8248, 0.6638, 0.0], ["Si", 0.8383, 0.1726, 0.9971], ["C", 0.1654, 0.6655, 0.0132], ["C", 0.3369, 0.0031, 0.0133], ["C", 0.1655, 0.1621, 0.0131], ["C", 0.3335, 0.4964, 0.0127], ["C", 0.4971, 0.8313, 0.0112], ["C", 0.4991, 0.3333, 0.0122], ["C", 0.664, 0.6676, 0.0134], ["C", 0.8319, 0.0008, 0.0111], ["C", 0.6701, 0.167, 0.0128], ["C", 0.8331, 0.5021, 0.0137], ["C", 0.9992, 0.8304, 0.0114], ["C", 0.003, 0.3361, 0.0115], ["Si", 0.1668, 0.6661, 0.0511], ["Si", 0.3335, 0.9999, 0.0513], ["Si", 0.1659, 0.1651, 0.0514], ["Si", 0.3334, 0.5, 0.051], ["Si", 0.4987, 0.8323, 0.0503], ["Si", 0.4988, 0.3332, 0.0521], ["Si", 0.6658, 0.6676, 0.0513], ["Si", 0.8332, 0.0003, 0.0504], ["Si", 0.6676, 0.1658, 0.052], ["Si", 0.8345, 0.5013, 0.0524], ["Si", 0.9997, 0.8328, 0.0507], ["Si", 0.0012, 0.3341, 0.0505], ["C", 0.1667, 0.5, 0.0641], ["C", 0.3333, 0.8333, 0.0641], ["C", 0.1667, 1.0, 0.0641], ["C", 0.3333, 0.3333, 0.0641], ["C", 0.5, 0.6667, 0.0641], ["C", 0.5, 0.1667, 0.0641], ["C", 0.6667, 0.5, 0.0641], ["C", 0.8333, 0.8333, 0.0641], ["C", 0.6667, 1.0, 0.0641], ["C", 0.8333, 0.3333, 0.0641], ["C", 0.0, 0.6667, 0.0641], ["C", 0.0, 0.1667, 0.0641], ["Si", 0.1667, 0.5, 0.1027], ["Si", 0.3333, 0.8333, 0.1027], ["Si", 0.1667, 1.0, 0.1027], ["Si", 0.3333, 0.3333, 0.1027], ["Si", 0.5, 0.6667, 0.1027], ["Si", 0.5, 0.1667, 0.1027], ["Si", 0.6667, 0.5, 0.1027], ["Si", 0.8333, 0.8333, 0.1027], ["Si", 0.6667, 1.0, 0.1027], ["Si", 0.8333, 0.3333, 0.1027], ["Si", 0.0, 0.6667, 0.1027], ["Si", 0.0, 0.1667, 0.1027], ["C", 0.1667, 0.6667, 0.1156], ["C", 0.3333, 0.0, 0.1156], ["C", 0.1667, 0.1667, 0.1156], ["C", 0.3333, 0.5, 0.1156], ["C", 0.5, 0.8333, 0.1156], ["C", 0.5, 0.3333, 0.1156], ["C", 0.6667, 0.6667, 0.1156], ["C", 0.8333, 0.0, 0.1156], ["C", 0.6667, 0.1667, 0.1156], ["C", 0.8333, 0.5, 0.1156], ["C", 0.0, 0.8333, 0.1156], ["C", 0.0, 0.3333, 0.1156], ["Si", 0.1667, 0.6667, 0.1541], ["Si", 0.3333, 0.0, 0.1541], ["Si", 0.1667, 0.1667, 0.1541], ["Si", 0.3333, 0.5, 0.1541], ["Si", 0.5, 0.8333, 0.1541], ["Si", 0.5, 0.3333, 0.1541], ["Si", 0.6667, 0.6667, 0.1541], ["Si", 0.8333, 0.0, 0.1541], ["Si", 0.6667, 0.1667, 0.1541], ["Si", 0.8333, 0.5, 0.1541], ["Si", 0.0, 0.8333, 0.1541], ["Si", 0.0, 0.3333, 0.1541], ["C", 1.0, 0.5, 0.1668], ["C", 0.1667, 0.8333, 0.1668], ["C", 0.0, 0.0, 0.1668], ["C", 0.1667, 0.3333, 0.1668], ["C", 0.3333, 0.6667, 0.1668], ["C", 0.3333, 0.1667, 0.1668], ["C", 0.5, 0.5, 0.1668], ["C", 0.6667, 0.8333, 0.1668], ["C", 0.5, 1.0, 0.1668], ["C", 0.6667, 0.3333, 0.1668], ["C", 0.8333, 0.6667, 0.1668], ["C", 0.8333, 0.1667, 0.1668], ["Si", 1.0, 0.5, 0.2054], ["Si", 0.1667, 0.8333, 0.2054], ["Si", 0.0, 0.0, 0.2054], ["Si", 0.1667, 0.3333, 0.2054], ["Si", 0.3333, 0.6667, 0.2054], ["Si", 0.3333, 0.1667, 0.2054], ["Si", 0.5, 0.5, 0.2054], ["Si", 0.6667, 0.8333, 0.2054], ["Si", 0.5, 1.0, 0.2054], ["Si", 0.6667, 0.3333, 0.2054], ["Si", 0.8333, 0.6667, 0.2054], ["Si", 0.8333, 0.1667, 0.2054], ["C", 0.1667, 0.6667, 0.2183], ["C", 0.3333, 0.0, 0.2183], ["C", 0.1667, 0.1667, 0.2183], ["C", 0.3333, 0.5, 0.2183], ["C", 0.5, 0.8333, 0.2183], ["C", 0.5, 0.3333, 0.2183], ["C", 0.6667, 0.6667, 0.2183], ["C", 0.8333, 0.0, 0.2183], ["C", 0.6667, 0.1667, 0.2183], ["C", 0.8333, 0.5, 0.2183], ["C", 0.0, 0.8333, 0.2183], ["C", 0.0, 0.3333, 0.2183], ["H", 0.1667, 0.6667, 0.2401], ["H", 0.3333, 0.0, 0.2401], ["H", 0.1667, 0.1667, 0.2401], ["H", 0.3333, 0.5, 0.2401], ["H", 0.5, 0.8333, 0.2401], ["H", 0.5, 0.3333, 0.2401], ["H", 0.6667, 0.6667, 0.2401], ["H", 0.8333, 0.0, 0.2401], ["H", 0.6667, 0.1667, 0.2401], ["H", 0.8333, 0.5, 0.2401], ["H", 0.0, 0.8333, 0.2401], ["H", 0.0, 0.3333, 0.2401], ["Ta", 0.6487, 0.6475, 0.9383], ["Ta", 0.7731, 0.9459, 0.844], ["O", 0.6678, 0.2822, 0.593], ["O", 0.7383, 0.3536, 0.7316], ["Sr", 0.5796, 0.2486, 0.9442], ["O", 0.5222, 0.5234, 0.595], ["O", 0.539, 0.4488, 0.6828], ["O", 0.7898, 0.5378, 0.7736], ["Sr", 0.0096, 0.7304, 0.9402], ["Sr", 0.2062, 0.5308, 0.6247], ["Sr", 0.4851, 0.5514, 0.8772], ["O", 0.2573, 0.8064, 0.8568], ["Ta", 0.5175, 0.605, 0.6929], ["Sr", 0.3197, 0.915, 0.7625], ["Sr", 0.1044, 0.8206, 0.679], ["O", 0.0038, 0.0009, 0.9652], ["O", 0.746, 0.4996, 0.6381], ["O", 0.8827, 0.0493, 0.7407], ["Ta", 0.0869, 0.1161, 0.7417], ["O", 0.9563, 0.6341, 0.8634], ["O", 0.5279, 0.0925, 0.6343], ["O", 0.6635, 0.8181, 0.9649], ["O", 0.7164, 0.1595, 0.6928], ["O", 0.6349, 0.7302, 0.8414], ["Sr", 0.1034, 0.4337, 0.6944], ["O", 0.1739, 0.6863, 0.9105], ["O", 0.0202, 0.4328, 0.7502], ["O", 0.5286, 0.6948, 0.9172], ["O", 0.1722, 0.0053, 0.9189], ["O", 0.3047, 0.6319, 0.9665], ["O", 0.9786, 0.5138, 0.9666], ["O", 0.2175, 0.3049, 0.7257], ["Sr", 0.1101, 0.0731, 0.8083], ["O", 0.8505, 0.1807, 0.5912], ["O", 0.5119, 0.6029, 0.7311], ["O", 0.2862, 0.8249, 0.6445], ["O", 0.2615, 0.0672, 0.6452], ["O", 0.5125, 0.5052, 0.9661], ["O", 0.9874, 0.4221, 0.8882], ["Sr", 0.2697, 0.4843, 0.7639], ["Ta", 0.4387, 0.3192, 0.8238], ["Sr", 0.0604, 0.2698, 0.8675], ["Sr", 0.8755, 0.0466, 0.6844], ["O", 0.6272, 0.0898, 0.761], ["O", 0.011, 0.547, 0.6535], ["O", 0.6644, 0.7835, 0.6813], ["Ta", 0.1283, 0.6245, 0.8747], ["O", 0.4476, 0.1733, 0.7228], ["O", 0.4741, 0.9864, 0.5896], ["Ta", 0.6685, 0.0708, 0.6081], ["Ta", 0.1623, 0.133, 0.9433], ["O", 0.0785, 0.0184, 0.707], ["O", 0.0996, 0.2155, 0.9164], ["Sr", 0.5556, 0.4064, 0.749], ["O", 0.202, 0.848, 0.9676], ["O", 0.8471, 0.0063, 0.8788], ["O", 0.9006, 0.1196, 0.8243], ["Sr", 0.9934, 0.8737, 0.8815], ["Ta", 0.6051, 0.1416, 0.7249], ["Sr", 0.7735, 0.4222, 0.6817], ["Sr", 0.4086, 0.7374, 0.8261], ["O", 0.6079, 0.9698, 0.8405], ["O", 0.6233, 0.4888, 0.9154], ["O", 0.1545, 0.0177, 0.7633], ["O", 0.3513, 0.5927, 0.6785], ["O", 0.9214, 0.8844, 0.8346], ["O", 0.596, 0.1623, 0.9019], ["Sr", 0.7927, 0.0103, 0.9296], ["O", 0.6573, 0.8975, 0.5898], ["O", 0.8425, 0.654, 0.5918], ["O", 0.4018, 0.7416, 0.7786], ["O", 0.323, 0.1408, 0.5937], ["O", 0.3873, 0.1299, 0.8168], ["Sr", 0.6086, 0.8508, 0.7504], ["O", 0.0026, 0.5213, 0.5948], ["O", 0.3473, 0.6821, 0.5922], ["O", 0.9625, 0.6162, 0.7117], ["Sr", 0.3947, 0.8263, 0.9374], ["O", 0.4816, 0.9291, 0.7183], ["Sr", 0.8052, 0.6374, 0.8204], ["O", 0.9646, 0.7816, 0.6402], ["Sr", 0.0953, 0.1391, 0.6208], ["O", 0.1731, 0.3043, 0.967], ["O", 0.8385, 0.1844, 0.9643], ["O", 0.1016, 0.2305, 0.7757], ["Sr", 0.4593, 0.046, 0.8623], ["O", 0.8248, 0.7857, 0.9199], ["Sr", 0.5163, 0.3344, 0.6204], ["Ta", 0.9287, 0.6072, 0.6236], ["O", 0.7292, 0.0114, 0.6389], ["O", 0.2438, 0.5437, 0.8607], ["Sr", 0.5132, 0.9129, 0.6694], ["O", 0.3344, 0.1746, 0.9658], ["O", 0.9515, 0.9597, 0.5914], ["O", 0.5185, 0.0257, 0.9666], ["O", 0.0912, 0.2531, 0.6659], ["Sr", 0.2885, 0.2166, 0.6856], ["Sr", 0.1021, 0.4375, 0.9376], ["Sr", 0.8726, 0.2146, 0.7783], ["O", 0.2878, 0.2963, 0.8459], ["Sr", 0.7534, 0.4027, 0.8842], ["O", 0.1758, 0.8446, 0.5932], ["Sr", 0.7352, 0.7668, 0.6182], ["Ta", 0.9393, 0.5554, 0.7486], ["O", 0.0874, 0.7091, 0.7661], ["Ta", 0.3219, 0.9724, 0.6196], ["O", 0.4474, 0.4206, 0.7926], ["O", 0.6071, 0.413, 0.8453], ["O", 0.1745, 0.3423, 0.5936], ["O", 0.799, 0.6473, 0.9672]]}, "definitions": "The barrier for holes is the channel's valence edge less the insulator's, and that for electrons is the insulator's conduction edge less the channel's. By our own rule, the glass's valence edge passes over one filled level for every 20 anions, which in oxides usually puts it 0.2 to 0.7 eV under the highest, and with nitrogen can put it further. Its conduction edge passes over up to as many empty levels that are spread over fewer than ten atoms.", "run_times": ["r²SCAN and HSE06 on the channel's crystal (8 atoms): 8 s on 16 vCPUs (Intel Xeon).", "melt, quench and vibrations of the glass with PET-MAD, 6 runs (98 atoms): 1,728 to 2,597 s each on 4 vCPUs (AMD EPYC).", "r²SCAN relaxation of the glass in the DFT code, 6 runs (98 atoms): 330 to 1,029 s each on 16 vCPUs (AMD EPYC, Intel Xeon).", "levels of the glass in the DFT code, once with HSE06 and twice with dielectric-dependent PBE0, 6 runs (98 atoms): 235 to 674 s each on 16 vCPUs (AMD EPYC, Intel Xeon).", "melt and quench of the insulator on the channel with PET-MAD, 10 runs (278 atoms): 995 to 1,863 s each on 16 vCPUs (AMD EPYC).", "r²SCAN relaxation of the stack in the DFT code, 10 runs (374 atoms): 281 to 1,014 s each on 16 vCPUs (AMD EPYC, Intel Xeon)."]}